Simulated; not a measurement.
{"formula": "La2Pd2Cu", "space_group": "C2/m", "property": "electric field gradients and quadrupole couplings", "method": {"name": "r²SCAN", "program": "our DFT code", "known_error": "In our tests on 74 crystals, 83 quadrupole couplings of various elements lay typically 10% from the measured ones, and within 25% four times in five, though small ones can be far off."}, "notes": ["The gradients are for atoms at rest. Vzz is the tensor's principal value of largest size. A coupling is the size of eQVzz/h, for the isotope's tabulated quadrupole moment Q (Stone, IAEA, INDC(NDS)-0833, 2021). A site's number counts its element's sites in the structure's order."], "caution": "Some of these results are doubtful; see the notes after them.", "values": {"sites": {"La1": {"Vzz_1e21_V_per_m2": 2.67, "asymmetry": 0.79, "isotope": "139La", "quadrupole_coupling_size_MHz": 13.3, "highest_NQR_line_MHz": 2.66}, "La2": {"Vzz_1e21_V_per_m2": 4.5, "asymmetry": 0.72, "isotope": "139La", "quadrupole_coupling_size_MHz": 22.4, "highest_NQR_line_MHz": 4.54}, "Pd1": {"Vzz_1e21_V_per_m2": 9.66, "asymmetry": 0.37, "isotope": "105Pd", "quadrupole_coupling_size_MHz": 154, "highest_NQR_line_MHz": 45.1}, "Pd2": {"Vzz_1e21_V_per_m2": 4.71, "asymmetry": 0.95, "isotope": "105Pd", "quadrupole_coupling_size_MHz": 75.2, "highest_NQR_line_MHz": 20.0}, "Cu": {"Vzz_1e21_V_per_m2": 6.15, "asymmetry": 0.1, "Vzz_axis": "at 88° to its shortest bond (to Pd)", "isotope": "63Cu", "quadrupole_coupling_size_MHz": 32.7, "highest_NQR_line_MHz": 16.4}}}, "structure": {"cell": {"a": 11.031, "b": 4.255, "c": 11.412, "beta": 119.48}, "sites": [["La", "4i", 0.0455, 0, 0.3569], ["La", "4i", 0.1898, 0, 0.1059], ["Pd", "4i", 0.3603, 0, 0.4166], ["Pd", "4i", 0.4714, 0, 0.1144], ["Cu", "4i", 0.2751, 0, 0.6809]], "relaxed_in": "r²SCAN", "starting_structure": "a calculated one from the Alexandria database"}, "ground_state": {"method": "r²SCAN", "program": "our DFT code", "energy_above_hull_meV_per_atom": 38, "magnetic_order": "none"}, "notes_on_the_results": {"notes": ["By Löwdin's projections, Cu's d orbitals hold 9.73 electrons, and dxy + dx²−y² − (dxz + dyz)/2 − dz² is 0.00, with z along the axis of Vzz. These counts move charge from anions to cations, so they compare only between sites with like neighbours, and to about 0.03 electron. A positive imbalance makes Vzz more positive, but uneven p orbitals, which aren't counted, often outweigh it.", "The gradient at Pd1 and Pd2 is what is left of large parts that cancel. In our repeats of gradients over 0.3 × 10²¹ V/m² that passed our other checks, our DFT code's and VASP's sizes differed by over a quarter at 3 of 36 sites of Pd and 12 of 55 of Pt.", "At La1, La2, Pd1 and Pd2, a coarser mesh of k-points may change the gradient by up to a quarter, or by 0.04 × 10²¹ V/m² where it is small.", "Where the asymmetry is near 1, Vzz's sign and axis say little."]}, "run_times": {"this_property": ["Our DFT code, r²SCAN single point with electric field gradients, 2 runs (10 atoms): 40 s (960 k-points) and 67 s (1,920 k-points) on 16 vCPUs (AMD EPYC).", "Our DFT code, r²SCAN single point (10 atoms, 450 k-points): 30 s on 16 vCPUs (AMD EPYC).", "Together these used 37 vCPU-minutes."]}}